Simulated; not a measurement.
{"formula": "Na4NiCo3O8", "space_group": "R-3m", "property": "relaxed structure and formation energy", "method": {"name": "r²SCAN+U (U = 2.4 eV on Ni and 2.3 eV on Co)", "program": "dft", "known_error": "On oxides and halides with a U in our tests, it missed measured formation enthalpies by 0.03 eV per atom and volumes by 1% on average. Its competing phases and elements may have used any of our builds. Put on one zero, their energies agreed within 0.13 meV per atom in nine of ten, but about one magnetic run in fifty ended in another state."}, "notes": ["A learned potential took the relaxation's first steps, and DFT finished it. No distortion of lower symmetry was looked for, except any that an order of spins or orbitals brings, so the crystal may be unstable against one.", "The hull is built from a list of measured and predicted phases of these elements, in the same method. Most of those were relaxed by a learned potential and then loosely by DFT, which in a few left the potential's cell as it was.", "The energies of the metals with a U, and of O₂, F₂ and Cl₂, each have a shift that is fitted to measured formation enthalpies.", "The states at the Fermi level are averaged over about 0.1 eV.", "A label such as Na1 counts that element's sites, in the structure's order.", "The formation energy is relative to bcc Na, Ni's fitted energy, Co's fitted energy and O₂'s fitted energy.", "Our list of phases has no other structure of this formula, so none was compared.", "r²SCAN+U can choose the wrong magnetic order, or give one to a crystal that really has none."], "caution": "Some of these results are doubtful; see the notes after them.", "values": {"formation_energy_eV_per_atom": -1.479, "energy_above_hull_meV_per_atom": 10, "band_gap_eV": 0.0, "states_at_fermi_level_per_eV_per_atom": 0.2, "unenhanced_sommerfeld_coefficient_mJ_per_K2_per_mol_of_atoms": 0.46, "density_g_per_cm3": 5.01, "volume_Å3_per_atom": 9.44, "magnetic_order": "ferromagnetic", "kind_of_order_is_decided_in_this_method": true, "net_moment_μB_per_formula_unit": 1.0, "dimensions_of_bonding": 3, "is_polar": false, "nearest_neighbours_Å": {"Co–O": 1.93, "Ni–O": 1.98, "Na–O": 2.28}, "neighbours": {"Na1": "6 O at 2.28 Å [NaO₆ octahedron, angles 77 to 103°]", "Na2": "6 O (2 at 2.32 and 4 at 2.33 Å) [NaO₆ octahedron, angles 77 to 103°]", "Ni": "6 O at 1.98 Å [NiO₆ octahedron, angles 83 to 97°]", "Co": "6 O (4 at 1.93 and 2 at 1.95 Å) [CoO₆ octahedron, angles 83 to 97°]", "O1": "3 Co at 1.95 Å and 3 Na at 2.32 Å", "O2": "2 Co at 1.93 Å, 1 Ni at 1.98 Å and 3 Na (1 at 2.28 and 2 at 2.33 Å)"}, "shortest_distances_of_other_pairs_Å": {"Na–Na": 2.9, "Ni–Co": 2.9, "Co–Co": 2.9, "Na–Ni": 3.09, "Na–Co": 3.09}, "lowest_mixture_of_other_formulas": [{"formula": "NaCoO2", "space_group": "R-3m", "share_of_atoms": 0.75, "formation_energy_eV_per_atom": -1.532, "structure_is_from": "the Materials Project"}, {"formula": "NaNiO2", "space_group": "C2/m", "share_of_atoms": 0.25, "formation_energy_eV_per_atom": -1.359, "structure_is_from": "the Materials Project"}], "energy_above_that_mixture_meV_per_atom": 10}, "structure": {"cell": {"a": 5.793, "c": 15.585}, "sites": [["Na", "3a", 0, 0, 0], ["Na", "9e", 0.5, 0, 0], ["Ni", "3b", 0, 0, 0.5], ["Co", "9d", 0.5, 0, 0.5], ["O", "6c", 0, 0, 0.2306], ["O", "18h", 0.1626, 0.8374, 0.1024]], "relaxed_in": "r²SCAN+U (U = 2.4 eV on Ni and 2.3 eV on Co)", "before_relaxation": {"source": "a guess, made by putting other elements into another crystal's structure, and relaxing or resizing it with learned potentials", "space_group": "R-3m", "cell": {"a": 5.777, "c": 15.538}, "sites": [["Na", "3a", 0, 0, 0], ["Na", "9e", 0.5, 0, 0], ["Ni", "3b", 0, 0, 0.5], ["Co", "9d", 0.5, 0, 0.5], ["O", "6c", 0, 0, 0.2306], ["O", "18h", 0.1632, 0.8368, 0.1026]]}}, "notes_on_the_results": {"notes": ["Through its 6 O, Na1 shares edges with 6 Na and 6 Co, and corners with 6 Ni. Through its 6 O, Na2 shares edges with 6 Na, 2 Ni and 4 Co, and corners with 6 Co. Through its 6 O, Ni shares edges with 6 Na and 6 Co, and corners with 6 Na. Through its 6 O, Co shares edges with 6 Na, 2 Ni and 4 Co, and corners with 6 Na.", "The relaxed crystal is itself among the listed phases, one built by analogy with a form of Li₄NiCo₃O₈.", "The Ni ions lie on a symmetry axis and, by a rough count from the net moment, may have their d level partly filled. Uniform strains that split it led to no clearly lower state, but no run started from a Jahn–Teller distortion that alternates from ion to ion. So r²SCAN+U could have missed a gap that needs such a distortion, or an order of the orbitals or charges.", "Occupations of the d shells' natural orbitals, out of 1 for each spin, with U = 2.3 eV on Co and 2.4 eV on Ni: Ni, majority 1.00 × 3, 0.87 × 2 and minority 1.00 × 3, 0.24 × 2; Co, majority 1.00 × 2, 0.99, 0.33 × 2 and minority 0.99 × 2, 0.98, 0.34, 0.33.", "The electrons with a U may settle in several states, and this is the lowest that a search found in this cell.", "Its Fermi level lies about 0.4 eV below a gap of about 1.7 eV, with 1 hole between them for every 16 atoms.", "The crystal comes out as a metal with its U, which suits insulators: a U favours moments, and an order of charges or orbitals that would open a gap can be missed."]}, "run_times": {"relaxation_and_ground_state": ["The learned potential PET-OMat, first guess at the structure, which DFT may not use (16 atoms): 9 s on 4 vCPUs (AMD EPYC).", "r²SCAN+U single point, 23 runs (16 atoms): from 11 s (4×4×4 k-mesh, spin-polarised) to 2.3 min (196 k-points, spin-polarised, light settings) on 4 vCPUs, summing to 17 min.", "r²SCAN+U single point, 17 runs (spin-polarised): from 20 s (16 atoms, 5×5×5 k-mesh, light settings) to 4.8 min (32 atoms, 108 k-points, light settings) on 16 vCPUs, summing to 28 min.", "r²SCAN+U search for the lowest filling of the orbitals, 3 runs (16 atoms, 16 k-points, spin-polarised, light settings): 98 s to 7.4 min each on 4 vCPUs, summing to 11 min.", "r²SCAN+U single point (16 atoms, 4×4×4 k-mesh, spin-polarised): 3.3 min on 4 vCPUs (AMD EPYC).", "r²SCAN+U relaxation, 7 runs (spin-polarised): from 13 s (16 atoms, 320 k-points, 6 steps) to 9.8 min (32 atoms, 140 k-points, 10 steps) on 16 vCPUs, summing to 19 min.", "r²SCAN+U single point with band energies, 2 runs (16 atoms, 12×12×12 k-mesh, spin-polarised): 35 s (bands at 16 k-points) and 60 s (bands at 189 k-points) on 16 vCPUs (Intel Xeon).", "Together these used 15 vCPU-hours."]}}